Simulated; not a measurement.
{"formula": "GaAs", "space_group": "F-43m", "property": "a dopant's or impurity's charge states, levels and formation energy", "of": {"defect": "Ca on Ga's site"}, "series": ["Guests on Ga's site in GaAs (F-43m)", "Ca on Ga's site in different crystals"], "results": {"r²SCAN": {"method": {"name": "r²SCAN supercell at one k-point, searched from several starting structures in PBEsol, corrected for its size, and set against HSE06's band edges, with the energies of the states that are stable or nearly so from a larger supercell of 128 atoms at four k-points", "program": "VASP 6.6.1 for the supercells and the alignment of the band edges, and our DFT code for the host's permittivities, gap in HSE06 and competing phases, with our own scripts for the search, the relaxations and the size correction", "known_error": "As it's run here, 23 levels of single acceptors were 0.20 eV from measured ones on average, or 48% of their mean depth, and mostly too deep. It gave no value for 1 more, which may be the harder ones. The tests of the method as it's run here weren't blind: the calculation, and our rules for which values count, were refined after results on those cases had been seen, though nothing was fitted to them. With earlier builds and no larger supercell, a blind test missed our pass mark on 15 acceptors, whose depths were 0.20 eV from measured ones on average (75% of the mean depth), and mostly too large. Formation energies were checked only for 8 interstitial 3d metals in Si, and were 0.43 eV (16%) from measured ones on average, and mostly too low.", "formation_energies": "They are VASP's, all lowered by 0.04 eV, which is our DFT code's difference from it on single points at a charge of −1, each with its own elements. That is because VASP's PAW files here are lighter."}, "values": {"host_band_gap_in_HSE06_eV": 1.36, "stable_charges": [1, 0, -1], "transition_levels": [{"charges": "+1/0", "above_valence_band_eV": 0.15, "below_conduction_band_eV": 1.21}, {"charges": "0/-1", "above_valence_band_eV": 0.15, "below_conduction_band_eV": 1.21}], "formation_energy_with_fermi_level_at_valence_band_top_eV": {"+1": 2.43, "0": 2.58, "-1": 2.72}, "formation_energy_with_fermi_level_in_mid_gap_eV": 2.04, "growth_for_these_energies": {"favours_the_defect": "most", "chemical_potentials_from_elements_at_0_K_eV": {"Ca": -2.51}, "in_equilibrium_with": ["solid CaAs₃ from the Materials Project", "solid Ca₅Ga₂As₆ from the Materials Project"]}, "unpaired_electrons": {"+1": 0, "0": 1, "-1": 0}}, "bader_charges": {"method": "Bader's partition of r²SCAN's density in our DFT code, on VASP's structures and spins, in units of e. They are usually much smaller than formal charges.", "by_the_cell's_charge": {"+1": {"guest": 1.42, "atom_that_it_replaces": 0.77, "nearest_neighbours": [{"element": "As", "count": 4, "mean_charge": -0.82, "in_the_perfect_crystal": -0.77}]}, "0": {"guest": 1.39, "atom_that_it_replaces": 0.77, "nearest_neighbours": [{"element": "As", "count": 4, "mean_charge": -0.91, "in_the_perfect_crystal": -0.77}]}, "−1": {"guest": 1.37, "atom_that_it_replaces": 0.77, "nearest_neighbours": [{"element": "As", "count": 4, "mean_charge": -1.01, "in_the_perfect_crystal": -0.77}]}}}, "second_code": {"method": "Our DFT code repeated the stable states in r²SCAN as single points on VASP's structures and spins, with its own PAW files and its own energies of the elements. It then searched each for a lower electronic state, with the spin free and the atoms held. The structures, the band edges, any change in a larger supercell and any hydrogen-like estimate are taken from the first calculation, so those aren't checked.", "levels_above_valence_band": {"(+1/0)": {"VASP_eV": 0.15, "dft_eV": 0.14, "difference_as_percent_of_the_gap": -0.6}, "(0/−1)": {"VASP_eV": 0.15, "dft_eV": 0.13, "difference_as_percent_of_the_gap": -1.3}}, "formation_energy_from_the_elements_in_mid_gap": {"VASP_eV": 0.42, "dft_eV": 0.38, "difference_as_percent": -8.8}, "search_by_charge": {"+1": "It found no state more than 0.05 eV lower.", "0": "It found no state more than 0.05 eV lower.", "−1": "It found no state more than 0.05 eV lower."}}}, "HSE06": {"method": {"name": "HSE06 supercell at one k-point, with the atoms relaxed from where r²SCAN left them after a search in PBEsol, and corrected for its size, with r²SCAN's changes of energy in a larger supercell of 128 atoms at four k-points", "program": "Our DFT code, after the semilocal runs in VASP 6.6.1, with our own scripts for the search, the relaxations and the size correction", "known_error": "As it's run here, 22 levels of single acceptors were 0.12 eV from measured ones on average, or 29% of their mean depth. It gave no value for 2 more, which may be the harder ones. The tests of the method as it's run here weren't blind: the calculation, and our rules for which values count, were refined after results on those cases had been seen, though nothing was fitted to them."}, "values": {"host_band_gap_eV": 1.36, "stable_charges": [1, 0, -1], "transition_levels": [{"charges": "+1/0", "above_valence_band_eV": 0.0, "below_conduction_band_eV": 1.35, "doubt": "One of its states may have a widely spread carrier, so it is less sure"}, {"charges": "0/-1", "above_valence_band_eV": 0.25, "doubt": "Its hole may be widely spread, which in so small a cell makes it too deep"}]}}, "DD-RSH-CAM": {"method": {"name": "DD-RSH-CAM supercell at one k-point, with the atoms relaxed from where r²SCAN left them after a search in PBEsol, and corrected for its size, with r²SCAN's changes of energy in a larger supercell of 128 atoms at four k-points", "program": "Our DFT code, after the semilocal runs in VASP 6.6.1, with our own scripts for the search, the relaxations and the size correction", "known_error": "As it's run here, 20 levels of single acceptors were 0.53 eV from measured ones on average, or 122% of their mean depth, and mostly too deep. We count that as a miss. It gave no value for 4 more, which may be the harder ones. The tests of the method as it's run here weren't blind: the calculation, and our rules for which values count, were refined after results on those cases had been seen, though nothing was fitted to them."}, "values": {"host_band_gap_eV": 1.57, "stable_charges": [1, 0, -1], "transition_levels": [{"charges": "+1/0", "above_valence_band_eV": 0.12, "below_conduction_band_eV": 1.45, "doubt": "One of its states may have a widely spread carrier, so it is less sure"}, {"charges": "0/-1", "above_valence_band_eV": 0.37, "below_conduction_band_eV": 1.2, "doubt": "Its hole may be widely spread, which in so small a cell makes it too deep"}]}}}, "formation_energy_from_the_elements_in_mid_gap": {"about": "The guest comes from its element at 0 K, and any atom that it replaces returns to its own, so no compound limits their chemical potentials. The Fermi level is in the middle of HSE06's gap, and each method has its own lowest charge there. The elements have r²SCAN's structures and magnetic orders in each method, but for weak moments and moves worth under 0.05 eV, and any change that r²SCAN found in a larger supercell is added in each. Unless it's noted otherwise, the r²SCAN and rev-vdW-DF2 values are VASP's, shifted by our DFT code's difference from it on single points in r²SCAN. The HSE06 value comes from the same code and supercells as its levels, with no dispersion forces. The rev-vdW-DF2 value comes from single points in VASP on r²SCAN's structures and spins, at each charge within 0.5 eV of the lowest in r²SCAN. HSE06's and rev-vdW-DF2's formation energies haven't been checked against measurements.", "r²SCAN": {"program": "VASP, shifted towards our DFT code", "charge": -1, "energy_eV": 0.38}, "HSE06": {"program": "our DFT code", "charge": -1, "energy_eV": 0.68, "by_charge_with_fermi_level_at_valence_band_top_eV": {"−1": 1.36}}, "rev-vdW-DF2": {"program": "VASP, shifted towards our DFT code", "charge": -1, "energy_eV": 0.47}}, "explaining_quantities": {"about": "These are for the first supercell, and the charges that came out stable, except those whose energy is only an estimate. Each functional relaxes from the last one's structure, and stops once it's predicted to gain under 8 meV more (16 in r²SCAN, after its first step), so distances may be a few hundredths of an Å off its own minimum, or still the last one's. One k-point can split bonds that should be equal, by as much as 6% for a soft centre in a narrow gap, and so a splitting of that size doesn't show a real distortion. A guest's move off its site may be false too. Orbitals are Kohn–Sham ones at the supercell's one k-point, which misses the band edges, and count from that functional's own valence-band top with no correction for the cell's charge, so they aren't transition levels. The nearest atoms needn't all be bonded.", "host_band_edges_on_r²SCAN's_structure_with_the_mean_potentials_aligned": {"r²SCAN": {"valence_band_top_eV": 0.0, "conduction_band_bottom_eV": 0.93}, "HSE06": {"valence_band_top_eV": -0.17, "conduction_band_bottom_eV": 1.19}}, "host_static_permittivity_in_r²SCAN_principal_values": [13.6, 13.6, 13.6], "r²SCAN": {"moments_and_shares": "within VASP's atomic spheres", "nearest_atoms_of_the_replaced_atom_Å": {"As": [2.45, 2.45, 2.45, 2.45]}, "by_charge": {"+1": {"nearest_atoms_Å": {"As": [2.76, 2.83, 2.95, 2.95], "Ga": [3.43, 3.43]}, "guest_off_its_site_Å": 1.14, "largest_move_of_a_host_atom_Å": 0.95, "the_cell's_moment_μB": 0, "highest_filled_orbital": {"percent_on_the_guest": 0}, "lowest_empty_orbital": {"eV": 0.69, "percent_on_the_guest": 4}}, "0": {"nearest_atoms_Å": {"As": [2.7, 2.71, 2.82, 2.83]}, "guest_off_its_site_Å": 0.8, "largest_move_of_a_host_atom_Å": 0.77, "the_cell's_moment_μB": 1, "moment_on_the_guest_μB": 0.04, "highest_filled_orbital": {"eV": 0.1, "percent_on_the_guest": 4}, "lowest_empty_orbital": {"eV": 0.49, "percent_on_the_guest": 6}}, "-1": {"nearest_atoms_Å": {"As": [2.7, 2.74]}, "largest_move_of_a_host_atom_Å": 0.38, "the_cell's_moment_μB": 0, "highest_filled_orbital": {"eV": 0.17, "percent_on_the_guest": 7}, "lowest_empty_orbital": {"eV": 1.89, "percent_on_the_guest": 0}}}}, "HSE06": {"moments_and_shares": "Hirshfeld's and Voronoi's, in our DFT code", "nearest_atoms_of_the_replaced_atom_Å": {"As": [2.45, 2.45, 2.45, 2.45]}, "by_charge": {"+1": {"nearest_atoms_Å": {"As": [2.78, 2.86, 2.91, 2.91], "Ga": [3.45, 3.45]}, "guest_off_its_site_Å": 1.1, "largest_move_of_a_host_atom_Å": 0.98, "the_cell's_moment_μB": 0, "highest_filled_orbital": {"eV": -0.37, "percent_on_the_guest": 1}, "lowest_empty_orbital": {"eV": 1.1, "percent_on_the_guest": 7}}, "0": {"nearest_atoms_Å": {"As": [2.69, 2.71, 2.8, 2.81]}, "guest_off_its_site_Å": 0.77, "largest_move_of_a_host_atom_Å": 0.75, "the_cell's_moment_μB": 1, "moment_on_the_guest_μB": 0.08, "highest_filled_orbital": {"eV": 0.02, "percent_on_the_guest": 5}, "lowest_empty_orbital": {"eV": 0.77, "percent_on_the_guest": 8}}, "-1": {"nearest_atoms_Å": {"As": [2.7, 2.72]}, "largest_move_of_a_host_atom_Å": 0.36, "the_cell's_moment_μB": 0, "highest_filled_orbital": {"eV": 0.07, "percent_on_the_guest": 7}, "lowest_empty_orbital": {"eV": 2.34, "percent_on_the_guest": 0}}}}, "DD-RSH-CAM": {"moments_and_shares": "Hirshfeld's and Voronoi's, in our DFT code", "nearest_atoms_of_the_replaced_atom_Å": {"As": [2.45, 2.45, 2.45, 2.45]}, "by_charge": {"+1": {"nearest_atoms_Å": {"As": [2.78, 2.85, 2.9, 2.9, 3.45, 3.46], "Ga": [3.44, 3.44]}, "guest_off_its_site_Å": 1.14, "largest_move_of_a_host_atom_Å": 0.97, "the_cell's_moment_μB": 0, "highest_filled_orbital": {"eV": -0.34, "percent_on_the_guest": 1}, "lowest_empty_orbital": {"eV": 1.17, "percent_on_the_guest": 6}}, "0": {"nearest_atoms_Å": {"As": [2.69, 2.71, 2.78, 2.79]}, "guest_off_its_site_Å": 0.8, "largest_move_of_a_host_atom_Å": 0.76, "the_cell's_moment_μB": 1, "moment_on_the_guest_μB": 0.08, "highest_filled_orbital": {"eV": 0.06, "percent_on_the_guest": 5}, "lowest_empty_orbital": {"eV": 0.87, "percent_on_the_guest": 8}}, "-1": {"nearest_atoms_Å": {"As": [2.65, 2.65, 2.69, 2.71]}, "largest_move_of_a_host_atom_Å": 0.36, "the_cell's_moment_μB": 0, "highest_filled_orbital": {"eV": 0.11, "percent_on_the_guest": 7}, "lowest_empty_orbital": {"eV": 2.39, "percent_on_the_guest": 1}}}}}, "structure": {"host": {"relaxed_in": "r²SCAN", "relaxed_by": "our DFT code", "cell": {"a": 5.668}, "sites": [["Ga", "4a", 0, 0, 0], ["As", "4c", 0.25, 0.25, 0.25]], "starting_structure": "a measured one from the Crystallography Open Database"}, "defect_in_r²SCAN": {"supercell_vectors_Å": [[-8.502, 0.0, 8.502], [0.0, 8.502, 8.502], [-8.502, 8.502, 0.0]], "the_16_nearest_atoms_from_the_guest_by_charge_Å": {"+1": [["As", 1.94, -0.37, -1.93], ["As", -1.96, -0.54, 1.97], ["As", -1.19, 2.33, -1.35], ["As", 1.35, 2.33, 1.2], ["Ga", -2.96, -1.73, -0.01], ["Ga", 0.01, -1.73, 2.96], ["As", -1.26, -2.9, -1.42], ["As", 1.43, -2.91, 1.27], ["Ga", 0.19, -1.67, -3.07], ["Ga", 3.07, -1.67, -0.18], ["Ga", -2.7, 1.17, -2.89], ["Ga", 2.89, 1.18, 2.7], ["Ga", -2.81, 1.56, 2.81], ["As", 1.5, -0.25, 4.19], ["As", -4.2, -0.25, -1.5], ["Ga", 0.09, -4.47, -0.08]], "0": [["As", 1.8, -0.77, -1.85], ["As", -1.81, -0.99, 1.76], ["As", 1.42, 2.1, 1.22], ["As", -1.25, 2.08, -1.45], ["Ga", 0.08, -2.12, 2.83], ["Ga", -2.88, -2.11, -0.14], ["Ga", 3.03, -2.06, -0.19], ["Ga", 0.15, -2.05, -3.07], ["As", 1.49, -3.39, 1.24], ["As", -1.29, -3.38, -1.54], ["Ga", 2.9, 0.84, 2.67], ["Ga", -2.8, 0.96, 2.75], ["Ga", -2.71, 0.84, -2.94], ["Ga", 3.01, 0.89, -3.06], ["As", 1.51, -0.62, 4.12], ["Ga", 0.14, 3.58, 2.63]], "-1": [["As", -1.7, -1.3, 1.58], ["As", 1.58, -1.3, -1.7], ["As", 1.41, 1.83, 1.4], ["As", -1.48, 1.78, -1.48], ["Ga", 2.83, -2.55, -0.09], ["Ga", -0.09, -2.55, 2.83], ["Ga", -2.95, -2.55, -0.04], ["Ga", -0.03, -2.55, -2.95], ["Ga", 2.78, 0.39, 2.77], ["Ga", -2.93, 0.33, 2.81], ["Ga", 2.81, 0.33, -2.93], ["Ga", -2.87, 0.38, -2.87], ["Ga", -0.04, 3.16, 2.76], ["Ga", 2.76, 3.16, -0.04], ["Ga", -0.08, 3.14, -2.86], ["Ga", -2.86, 3.14, -0.08]]}}}, "notes": {"on all the methods": ["Charges from +1 to −1 were calculated, in a supercell of 54 atoms whose images lie 12.0 Å apart. There, at one mean-value k-point, away from Γ, VASP relaxed 50 defect structures with PBEsol, and then, with r²SCAN, the best at each charge that the defect held. A relaxation stops, often at its first step in the second functional, once it is predicted to gain under 4 meV more in the first or 8 meV in the second (16 after its first step), and that gain is counted. One that runs out of steps may have up to 50 meV left. The size correction (after Kumagai and Oba) uses a static permittivity of 13.6. Of the structures in PBEsol, 36 began from random distortions, at charges of +1, 0 and −1. Where PBEsol left other forms near the best there, the lowest few were relaxed in r²SCAN too. Last, five in PBEsol began from the best structure of a nearby charge. That stage found no clearly lower state that is counted. Since the first supercell's size can decide between close structures, one more of them, at a charge of 0, was relaxed in r²SCAN in a larger one too. No clearly lower state came of that.", "No sure result came of the search for a distortion that traps a hole at a charge of −1, so a lower state at a charge of 0 may have been missed.", "This Ca has no valence electron left to give once the defect's charge is −1, so at +1 the further holes are on the host's atoms.", "Only the nearest neighbours are listed, so longer bonds may be left out.", "Every value leaves out spin–orbit coupling, which in r²SCAN narrows the host's gap by 0.11 eV (11%).", "The host was relaxed with its symmetry kept. On a coarser k-mesh that both codes took, VASP's gap with the supercell's PAW files differs from our DFT code's in HSE06 by −0.016 eV (−1.2%), and in DD-RSH-CAM by −0.075 eV (−4.7%). The conduction-band bottom is set by our DFT code's gap, so depths below it from VASP's cells would change by as much against VASP's own.", "DD-RSH-CAM's share of exact exchange comes from the electronic permittivity in r²SCAN, and wasn't made self-consistent. Fitted to the screening in the random-phase approximation on r²SCAN's bands, its inverse range is 1.20 Å⁻¹.", "The search can still miss a lower structure. In 91 settled defects of a random sample, twelve further random starting structures at each charge that they held lowered the least energy at some Fermi level by over 0.1 eV in 11, in r²SCAN's first supercell. The median of those falls was 0.4 eV (17% of the gap), and the largest 1.9 eV. Counting unstable charges too, 27 of 424 states fell by over 0.1 eV. This record's values include no such further random structures.", "To scale any error here, 0.1 eV is 7.4% of this crystal's gap in HSE06. The tests and other runs of ours that the methods' notes cite mostly used earlier builds of the programs."], "on r²SCAN": ["Aligned by the mean electrostatic potential, HSE06's valence-band top lies 0.17 eV below r²SCAN's, and its conduction-band bottom 0.25 eV above r²SCAN's, whose gap is 0.93 eV with the supercell's settings. Unless it is said below, a deep level stays put while those edges move, so its depth changes by that edge's shift.", "With r²SCAN, VASP also relaxed the states that are stable or nearly so in a larger supercell, of 128 atoms whose images lie 16.0 Å apart, and corrected them likewise. That changed their energies by +0.37 eV at +1, +0.07 eV at 0 and −0.15 eV at −1. In that cell they and the perfect crystal were last relaxed with four k-points in place of one, which by itself changed their energies by up to 0.16 eV, except that a state with a trapped or a widely spread carrier kept one, and takes that change from a state without it. The results include those changes, while the structures are the first cell's. Any other charge takes the change of the nearest one that was repeated. Counting from the valence-band top, the first cell alone gave (+1/−1) at 0.41 eV. A still larger cell might move (+1/0), (0/−1) and the formation energy by up to as much again, either way.", "At a charge of 0 the hole has a wide orbital made of the band's own states, so that hole's energy is counted from the valence-band top, and moves with it from r²SCAN to HSE06.", "At a charge of 0, with one unpaired electron and 59% of the atoms' spin on three As, it has 4 As at 2.70 to 2.83 Å, where Ga had 4 As at 2.45 Å, and lies 0.8 Å off the site, and one As atom has moved 0.8 Å away from the defect's site. At a charge of +1, it has 4 As at 2.76 to 2.95 Å, where Ga had 4 As at 2.45 Å, and lies 1.1 Å off the site, and one As atom has moved 1.0 Å away from the defect's site.", "These further numbers aren't settled. At a charge of 0 the search for a trapped hole found one that is bound by 0.61 eV, but without the hole that structure relaxes in PBEsol to 0.15 eV below the counted one at −1. The distortion that traps the hole costs 0.31 eV, so that its light would peak at 0.44 eV.", "The charge 0 is stable by only 0.01 eV, which is within this method's error, so it may not be stable at all.", "The chemical potentials rest on energies at 0 K in r²SCAN, by our DFT code, of the elements, the host and any competing phases, each relaxed within its symmetry and searched for lower magnetic states in small cells. Those phases were picked from lists of known and predicted crystals by earlier calculations and learned potentials' estimates, so one may have been missed. Unmeasured cells that seem to be only the host with a little of the guest weren't counted."], "on HSE06": ["Our DFT code then relaxed the perfect cell and three of the defect's structures in HSE06, on the same lattice. The perfect cell's atoms hardly moved. The valence-band top is the perfect cell's highest level, moved by HSE06's step from its k-point to the true top, and the gap of 1.4 eV is HSE06's by our DFT code.", "A carrier that is widely spread in r²SCAN isn't shown to be localised in the hybrid. In so small a cell such a hole's exchange with itself and the size correction tend to make its level too deep, and it may really be shallow.", "At each structure's end our DFT code searched for a lower electronic state, with the net spin free. The atoms were held in that search, so it can miss a state that is lower only once they have moved. For the states that count it found none more than 0.03 eV lower.", "With r²SCAN, VASP also relaxed the states that are stable or nearly so in a larger supercell, of 128 atoms whose images lie 16.0 Å apart, and corrected them likewise. That changed their energies by +0.37 eV at +1, +0.07 eV at 0 and −0.15 eV at −1. In that cell they and the perfect crystal were last relaxed with four k-points in place of one, which by itself changed their energies by up to 0.16 eV, except that a state with a trapped or a widely spread carrier kept one, and takes that change from a state without it. HSE06 wasn't run in that cell, and its energies at those charges are given the same changes. A still larger cell might move a level by up to as much again, either way. Any other charge takes the change of the nearest one that was repeated.", "Counting from the valence-band top, the study from r²SCAN's energies, in the same gap, has (+1/0) at 0.15 eV; (0/−1) at 0.15 eV.", "At a charge of 0, with one unpaired electron and 60% of the atoms' spin on three As, it has 4 As at 2.69 to 2.81 Å, where Ga had 4 As at 2.45 Å, and lies 0.8 Å off the site, and one As atom has moved 0.8 Å away from the defect's site. At a charge of +1, it has 4 As at 2.78 to 2.91 Å, where Ga had 4 As at 2.45 Å, and lies 1.1 Å off the site, and one As atom has moved 1.0 Å away from the defect's site, and two As have formed a bond of 2.83 Å.", "The defect's own relaxation in HSE06 gained 0.03 eV at +1, 0.01 eV at 0 and 0.01 eV at −1.", "The following capture's numbers are only for information, and aren't settled, since a carrier has a wide orbital, which so small a cell confines. The atoms then move, by 6.5 amu^½ Å in mass-weighted distance, and give 0.31 eV to phonons, so the emission peaks at 0.80 eV. By the forces that set off that motion, the phonons' mean energy is 18 meV, and so the Huang–Rhys factor is 17. That makes the band 0.18 eV wide at half its height in the cold, and 0.30 eV at 300 K. The two states' parabolas cross 0.52 eV up, which is the classical barrier to capture without light. Any error in HSE06's gap passes into these energies.", "The level (+1/0) lies so near the valence-band top that the charge +1 may not be stable.", "The search can miss holes that are trapped on separate anions, and the hybrid was given a further start for them only where its notes say so, on one choice of atoms. So a state with several holes may lie lower than any here, by some tenths of an eV or more, which would move or add levels on the valence band's side."], "on DD-RSH-CAM": ["Our DFT code then relaxed the perfect cell and three of the defect's structures in DD-RSH-CAM, on the same lattice. The perfect cell's atoms hardly moved. The valence-band top is the perfect cell's highest level, moved by DD-RSH-CAM's step from its k-point to the true top, and the gap of 1.6 eV is DD-RSH-CAM's by our DFT code. DD-RSH-CAM's share of exact exchange falls from 100% at short range to 9% at long range, which is the inverse of the crystal's electronic permittivity, and is half way between at 0.4 Å.", "A carrier that is widely spread in r²SCAN isn't shown to be localised in the hybrid. In so small a cell such a hole's exchange with itself and the size correction tend to make its level too deep, and it may really be shallow.", "At each structure's end our DFT code searched for a lower electronic state, with the net spin free. The atoms were held in that search, so it can miss a state that is lower only once they have moved. For the states that count it found none more than 0.03 eV lower.", "With r²SCAN, VASP also relaxed the states that are stable or nearly so in a larger supercell, of 128 atoms whose images lie 16.0 Å apart, and corrected them likewise. That changed their energies by +0.37 eV at +1, +0.07 eV at 0 and −0.15 eV at −1. In that cell they and the perfect crystal were last relaxed with four k-points in place of one, which by itself changed their energies by up to 0.16 eV, except that a state with a trapped or a widely spread carrier kept one, and takes that change from a state without it. DD-RSH-CAM wasn't run in that cell, and its energies at those charges are given the same changes. A still larger cell might move a level by up to as much again, either way. Any other charge takes the change of the nearest one that was repeated.", "As the Fermi level rises through the gap, the defect's charge goes from +1 to 0, then −1. (+1/0) lies 0.12 eV above the valence-band top and 1.45 eV below the conduction-band bottom. (0/−1) lies 0.37 eV above the valence-band top and 1.20 eV below the conduction-band bottom.", "Counting from the valence-band top, the study from r²SCAN's energies, in HSE06's gap of 1.4 eV, has (+1/0) at 0.15 eV; (0/−1) at 0.15 eV. That puts (+1/0) 1.21 eV and (0/−1) 1.21 eV below HSE06's conduction-band bottom.", "At a charge of −1, it has 4 As at 2.65 to 2.71 Å, where Ga had 4 As at 2.45 Å, and lies 0.3 Å off the site. At a charge of 0, with one unpaired electron and 60% of the atoms' spin on three As, it has 4 As at 2.69 to 2.79 Å, where Ga had 4 As at 2.45 Å, and lies 0.8 Å off the site, and one As atom has moved 0.8 Å away from the defect's site. At a charge of +1, it has 4 As at 2.78 to 2.90 Å, where Ga had 4 As at 2.45 Å, and lies 1.1 Å off the site, and one As atom has moved 1.0 Å away from the defect's site, and two As have formed a bond of 2.83 Å.", "The defect's own relaxation in DD-RSH-CAM gained 0.04 eV at +1, 0.01 eV at 0 and 0.01 eV at −1.", "The following capture's numbers are only for information, and aren't settled, since a carrier has a wide orbital, which so small a cell confines. At a charge of 0 the defect can capture an electron from the conduction-band bottom, which frees 1.20 eV. The atoms then move, by 6.8 amu^½ Å in mass-weighted distance, and give 0.26 eV to phonons, so the emission peaks at 0.94 eV. By the forces that set off that motion, the phonons' mean energy is 19 meV, and so the Huang–Rhys factor is 14. That makes the band 0.17 eV wide at half its height in the cold, and 0.28 eV at 300 K. The two states' parabolas cross 0.85 eV up, which is the classical barrier to capture without light. Any error in DD-RSH-CAM's gap passes into these energies."]}, "run_times": ["HSE06 single point, with a search for lower states, in our DFT code (54 atoms): 153 s on 8 vCPUs (AMD EPYC).", "HSE06 relaxation, with a search for lower states, in our DFT code (54 atoms): 97 s on 8 vCPUs (AMD EPYC).", "HSE06 band edges of the host in our DFT code (2 atoms): 4 s on 16 vCPUs (AMD EPYC).", "HSE06 relaxation, with a search for lower states, in our DFT code, 3 runs (54 atoms): 11 to 27 s each on one H200.", "DD-RSH-CAM single point, with a search for lower states, in our DFT code (54 atoms): 197 s on 8 vCPUs (AMD EPYC).", "DD-RSH-CAM relaxation, with a search for lower states, in our DFT code (54 atoms): 93 s on 8 vCPUs (AMD EPYC).", "DD-RSH-CAM band edges of the host in our DFT code (2 atoms): 6 s on 16 vCPUs (AMD EPYC).", "DD-RSH-CAM relaxation, with a search for lower states, in our DFT code, 3 runs (54 atoms): 17 to 21 s each on one H200.", "HSE06 single point, with a search for lower states, in our DFT code (54 atoms): 19 s on one H200.", "DD-RSH-CAM single point, with a search for lower states, in our DFT code (54 atoms): 17 s on one H200.", "HSE06 single point of a reference in our DFT code, 2 runs (1 to 4 atoms): 12 to 23 s each on 8 vCPUs (AMD EPYC).", "r²SCAN single point, with a search for lower states, in our DFT code, 4 runs (54 atoms): 32 to 59 s each on 8 vCPUs (AMD EPYC).", "r²SCAN single point of a reference in our DFT code, 2 runs (1 to 4 atoms): 4 to 5 s each on 8 vCPUs (AMD EPYC, Intel Xeon)."]}